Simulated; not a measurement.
{"property": "how strain changes a hop's barrier", "host": "4H-SiC", "formula": "SiC", "defect": "Bi on a site of Si paired with a vacancy of Si", "symbol": "Bi_Si–v_Si", "method": "Plane-wave PAW DFT, in a supercell of 160 sites with one k-point away from Γ, Gaussian smearing of 0.01 eV and no symmetry, at 0 K and without vibrations, dispersion or spin–orbit coupling. The starts are the lowest form and the highest saddle of the lowest path for long-range travel that a search with elastic bands had found in r²SCAN, without strain and with an older build. That path keeps the vacancy within 4.4 Å of the guest. r²SCAN relaxed the atoms to 0.005 eV/Å without strain, and to 0.01 at each strain of the series. The saddle, to twice those forces, came from a minimum-mode search that tested its curvature and order once but not its ends, and was mostly followed by relaxations across that mode and our own Newton steps along it. HSE06 and PBEsol each moved the atoms again, without strain. Each method has its own lattice and elastic constants, and its cutoff's middle is 450 eV in r²SCAN, 390 eV in HSE06 and 390 eV in PBEsol. Each relaxed cell was searched for lower electronic states, with an open shell's net spin held. A strained one starts from the unstrained structure and magnetic order, so another form may come lower under strain. Dipoles come from the stress less the perfect supercell's, averaged over the defect's own symmetry. Charged formation energies have Kumagai and Oba's correction, with r²SCAN's static permittivity and its slope in the strain. Their dipoles take the band edge's own slope, in place of the program's estimated offset. A barrier is a plain difference of energies.", "known_error": "This kind missed its check against measurements. The main methods missed five measured migration volumes, all small, by 93% of their mean size on average. Only one was in a host with a gap, germanium, where r²SCAN has the right sign but over twice the size. No saddle's anisotropy was checked. A migration volume can depend on the supercell's size, mostly in oxides and Ge. In r²SCAN a larger supercell changed 13 of 77 migration volumes by over 10% and 0.5 Å³, with a median of 19% among those. Ten of them were among the 32 in oxides, and two among the five in Ge.", "definitions": "Strain and stress are positive in tension. The conventional cell's a lies along x and its b in the plane of x and y, and tensors are listed as xx, yy, zz, yz, xz and xy. The elastic dipole is minus the formation energy's slope in the strain, with the atoms' chemical potentials fixed. The relaxation volume is that energy's slope in the pressure, where 1 Å³ is 6.24 meV/GPa. It's the crystal's change of volume at a fixed number of sites. An atom's listed neighbours are only its nearest, and may leave out bonds that are over about a tenth longer. So these volumes and the series leave out the new site that a vacancy's atom may take elsewhere, which its formation volume and enthalpy would include. A charged defect's values depend on where its electrons go, and have the Fermi level tied to the valence band's top unless they name the conduction band. Where a strain splits either edge, dipoles and slopes take its mean. The barrier is the saddle's energy over the lowest form's, which needn't lie beside it, and leaves out the defect's formation. The migration dipole is the saddle's less the mean over the lowest form's orientations, and a positive migration volume means that pressure raises the barrier. Under biaxial strain the crystal is a film on the named plane with a free face, and under uniaxial stress a bar along the named direction with free sides, both by linear elasticity. Slopes are for the printed orientation under each equivalent plane or direction. The series takes at each sign the one that lowers the energy most, as if the defect could turn, and does so for the form and the saddle separately, so it gives the easiest copy of this hop, which needn't be enough for long-range travel. The barrier's slopes hold only while a strain splits the lowest form's orientations by less than kT.", "notes": ["Another saddle on the path lay within 0.15 eV of this one, and could become the highest under strain.", "Another form lay within 0.15 eV of the lowest, and could fall below it under strain.", "This charge needn't be the stable one at a given Fermi level.", "The series changes the barrier by more than the margin at which the search met another path's top. No such rival was strained, so at the larger strains this needn't be the barrier to travel.", "Without strain, one such path runs only within one plane, or any equivalent one, and the search found none as low that spreads further.", "All the methods share a supercell and k-point that needn't have the host's symmetry. Where an unpaired electron has nearly equal orbitals to choose from, that can pick one or turn the dipole."], "host_crystal": {"space_group": "P6_3mc", "a_b_c_Å": {"r²SCAN": [3.078, 3.078, 10.077], "HSE06": [3.073, 3.073, 10.056], "PBEsol": [3.078, 3.078, 10.075]}, "volume_per_atom_Å3": {"r²SCAN": 10.33, "HSE06": 10.28, "PBEsol": 10.33}, "bulk_modulus_GPa": {"r²SCAN": 227, "HSE06": 233, "PBEsol": 222}, "elastic_constants_in_r²SCAN_GPa": {"C11": 524, "C12": 108, "C13": 51, "C33": 573, "C44": 172, "C66": 208}, "band_gap_eV": {"r²SCAN": 2.61, "HSE06": 3.15, "PBEsol": 2.12}, "gap_under_pressure_meV_per_GPa": {"r²SCAN": 2.2, "HSE06": 2.4, "PBEsol": 1.1}}, "lowest_form": {"charge": 1, "net_spin_μB": 2, "structure_in_r²SCAN": {"point_group_within_0.04_Å": "1", "in_words": "One Bi has 3 C at 2.23 to 2.28 Å and 2 Si at 2.80 to 2.81 Å, and lies 0.54 Å from a site of Si, which in the perfect crystal has 4 neighbours at a mean 1.89 Å. One C has 3 C at 1.58 to 1.59 Å, and lies 0.44 Å from a site of Si, which in the perfect crystal has 4 neighbours at a mean 1.89 Å. A site of C, which in the perfect crystal has 4 neighbours at a mean 1.89 Å, is empty, with 1 Bi at 1.35 Å, 2 Si at 2.09 to 2.12 Å and 1 C at 2.33 Å from its middle. The largest moments, in μB, are 0.48 on C, 0.21 on Si, 0.17 on Si and 0.14 on Bi.", "nearest_atoms_Å": ["C 1.64 -0.53 0.39", "Bi -1.39 -0.04 0.01", "C 2.70 0.43 -0.29", "C 1.34 -1.93 -0.31", "C 1.37 -0.36 1.95", "Si -0.30 2.52 0.35", "Si -0.31 0.52 -2.52", "C -3.44 0.68 -0.47", "C -1.75 -2.22 -0.47", "C -1.74 -0.29 2.25"]}, "Bader_charges_and_volumes_in_r²SCAN": "Bi +0.96 e and 19.5 Å³; C -0.11 e and 9.0 Å³; the perfect host's C -2.89 e and 16.4 Å³; the perfect host's Si +2.89 e and 4.2 Å³", "elastic_dipole_eV": {"r²SCAN": [3.6, 3.6, 1.5, 3.2, 9.6, -10.4], "HSE06": [2.8, 2.9, -0.1, 3.1, 9.8, -10.4], "PBEsol": [3.0, 2.4, 0.4, 2.6, 8.5, -9.5]}, "relaxation_volume_Å3": {"r²SCAN": 2.0, "HSE06": 1.3, "PBEsol": 1.4}, "relaxation_volume_with_the_Fermi_level_at_the_conduction_band_Å3": {"r²SCAN": 2.4, "HSE06": 1.7, "PBEsol": 1.6}}, "saddle": {"charge": 1, "net_spin_μB": 2, "structure_in_r²SCAN": {"point_group_within_0.04_Å": "1", "in_words": "One Bi has 4 C at 2.14 to 2.17 Å, and lies on a site of Si, which in the perfect crystal has 4 neighbours at a mean 1.89 Å. One Si lies between the sites, with 1 C at 1.80 Å, 2 C at 2.07 to 2.14 Å and 1 Si at 2.44 Å. A site of Si, which in the perfect crystal has 4 neighbours at a mean 1.89 Å, is empty, with 4 C at 1.93 to 2.08 Å from its middle. A site of Si, which in the perfect crystal has 4 neighbours at a mean 1.89 Å, is empty, with 4 C at 1.82 to 2.11 Å from its middle. The host's other largest moves are C by 0.37 Å. The largest moments, in μB, are 0.55 on C, 0.55 on C, -0.50 on C and 0.17 on C.", "nearest_atoms_Å": ["Si 0.31 -0.73 -0.51", "Bi -1.61 1.67 0.99", "C 1.56 0.07 0.51", "C -1.60 -0.30 0.15", "C 1.31 -1.87 -2.06", "C -0.23 0.81 -2.07", "C -0.10 -2.69 0.24", "C 3.12 0.97 -2.16", "C -0.11 -0.90 3.13", "C 0.10 2.77 0.31", "C -1.66 1.75 3.15", "C -3.37 2.74 0.30", "Si -0.19 -2.85 -1.61"]}, "Bader_charges_and_volumes_in_r²SCAN": "Bi +1.39 e and 17.0 Å³; Si +2.58 e and 5.5 Å³", "elastic_dipole_eV": {"r²SCAN": [24.6, 18.5, 14.7, 6.4, 9.8, 8.4], "HSE06": [24.4, 17.8, 14.3, 6.5, 9.9, 8.6], "PBEsol": [22.5, 16.4, 11.8, 6.9, 10.6, 7.5]}, "relaxation_volume_Å3": {"r²SCAN": 13.6, "HSE06": 13.0, "PBEsol": 12.2}, "relaxation_volume_with_the_Fermi_level_at_the_conduction_band_Å3": {"r²SCAN": 14.0, "HSE06": 13.3, "PBEsol": 12.4}}, "hop": {"largest_moves_between_its_ends": "Si by (1.5, 1.0, -2.5) Å", "barrier_eV": {"r²SCAN": 6.49, "HSE06": 7.06, "PBEsol": 6.97}, "migration_dipole_eV": {"r²SCAN": [21.1, 15.0, 13.2, 6.4, 9.8, 8.4], "HSE06": [21.5, 15.0, 14.4, 6.5, 9.9, 8.6], "PBEsol": [19.8, 13.7, 11.5, 6.9, 10.6, 7.5]}, "migration_volume_Å3": {"r²SCAN": 11.6, "HSE06": 11.7, "PBEsol": 10.8}, "slopes_of_the_barrier": {"meV_per_%_of_biaxial_strain": {"(0 0 1)": {"r²SCAN": -337, "HSE06": -336, "PBEsol": -311}}, "meV_per_%_of_strain_under_uniaxial_stress": {"[1 0 0]": {"r²SCAN": -171, "HSE06": -173, "PBEsol": -159}, "[1 1 0]": {"r²SCAN": -203, "HSE06": -204, "PBEsol": -183}, "[0 1 0]": {"r²SCAN": -30, "HSE06": -23, "PBEsol": -23}}}, "classical_rates_with_an_assumed_prefactor_of_1e13_per_s": {"at_400_°C": {"log10_of_hops_per_s": {"r²SCAN": -35.6, "HSE06": -39.8, "PBEsol": -39.2}, "factor_at_1_GPa_of_pressure": {"r²SCAN": 0.29, "HSE06": 0.28, "PBEsol": 0.31}, "range_of_the_methods_in_decades": 4.3}, "at_1000_°C": {"log10_of_hops_per_s": {"r²SCAN": -12.7, "HSE06": -14.9, "PBEsol": -14.6}, "factor_at_1_GPa_of_pressure": {"r²SCAN": 0.52, "HSE06": 0.51, "PBEsol": 0.54}, "range_of_the_methods_in_decades": 2.3}}}, "agreement_of_the_methods": "Each of the defect's volumes and slopes has 3 methods. Of the 9 that aren't close to zero, they agree on every sign, and their range is a median 10% of the largest size.", "series_in_r²SCAN": {"hydrostatic_pressure": {"volume_change_%": [-1.5, 0.0, 1.5], "pressure_GPa": [3.51, 0.0, -3.3], "lowest_form": {"mean_distance_from_Bi_to_its_3_nearest_C_Å": [2.244, 2.254, 2.264]}, "saddle": {"mean_distance_from_Bi_to_its_4_nearest_C_Å": [2.142, 2.152, 2.162], "mean_distance_from_an_empty_site_of_Si_to_its_neighbours_less_any_that_has_left_its_site_Å": [1.962, 1.981, 2.0]}, "barrier_eV": [6.732, 6.486, 6.24]}, "biaxial_strain_on_(0 0 1)": {"strain_%": [-2.0, -1.0, 0.0, 1.0, 2.0], "stress_GPa": [-13.58, -6.51, 0.0, 5.98, 11.45], "volume_change_per_unit_strain": 1.82, "lowest_form": {"mean_distance_from_Bi_to_its_3_nearest_C_Å": [2.232, 2.244, 2.254, 2.258, 2.245]}, "saddle": {"mean_distance_from_Bi_to_its_4_nearest_C_Å": [2.129, 2.14, 2.152, 2.164, 2.176], "mean_distance_from_an_empty_site_of_Si_to_its_neighbours_less_any_that_has_left_its_site_Å": [1.94, 1.96, 1.981, 2.002, 2.023]}, "barrier_eV": [7.195, 6.835, 6.486, 6.17, 5.91]}, "uniaxial_stress_along_[1 0 0]_unless_another_is_named": {"strain_%": [-1.0, 0.0, 1.0], "stress_GPa": [-5.12, 0.0, 4.86], "volume_change_per_unit_strain": 0.73, "lowest_form": {"direction": ["[1 1 0]", null, "[0 1 0]"], "mean_distance_from_Bi_to_its_3_nearest_C_Å": [2.248, 2.254, 2.26]}, "saddle": {"direction": ["[0 1 0]", null, "[1 1 0]"], "mean_distance_from_Bi_to_its_4_nearest_C_Å": [2.147, 2.152, 2.158], "mean_distance_from_an_empty_site_of_Si_to_its_neighbours_less_any_that_has_left_its_site_Å": [1.974, 1.981, 1.99]}, "barrier_eV": [6.63, 6.486, 6.388]}}, "run_times": ["r²SCAN relaxation and search for lower states of the perfect supercell, in the DFT code (160 atoms): 68 s on 8 vCPUs (AMD EPYC).", "r²SCAN relaxation and search for lower states, in the DFT code (159 atoms): 317 s on 8 vCPUs (Intel Xeon).", "r²SCAN relaxations and searches for lower states under strain of the perfect supercell, in the DFT code, 4 runs (160 atoms): 83 to 167 s each on 8 vCPUs (AMD EPYC).", "r²SCAN relaxations and searches for lower states under strain, in the DFT code (159 atoms): 1,765 s on 8 vCPUs (Intel Xeon).", "r²SCAN saddle search and search for lower states, in the DFT code (159 atoms): 1,329 s on 8 vCPUs (Intel Xeon).", "r²SCAN saddle searches and searches for lower states under strain, in the DFT code (159 atoms): 2,036 s on 8 vCPUs (Intel Xeon).", "HSE06 relaxation and search for lower states of the perfect supercell, in the DFT code (160 atoms): 23 s on one H100.", "HSE06 relaxation and search for lower states, in the DFT code (159 atoms): 534 s on 8 vCPUs (AMD EPYC).", "HSE06 saddle search and search for lower states, in the DFT code (159 atoms): 4,548 s on 8 vCPUs (AMD EPYC).", "PBEsol relaxation and search for lower states of the perfect supercell, in the DFT code (160 atoms): 33 s on 8 vCPUs (AMD EPYC).", "PBEsol relaxation and search for lower states, in the DFT code (159 atoms): 49 s on 8 vCPUs (AMD EPYC).", "PBEsol saddle search and search for lower states, in the DFT code (159 atoms): 358 s on 8 vCPUs (AMD EPYC)."]}